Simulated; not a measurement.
{"formula": "CuZnP2O7", "space_group": "P-1", "property": "band gap", "method": {"name": "HSE06, without phonons or spin–orbit coupling", "program": "dft", "known_error": "In our tests on nine magnetic oxides of copper, HSE06's gap was always wider than the measured one, by 1.4 eV on average."}, "notes": ["Whether the gap is direct is judged in the zone of the magnetic cell, which is twice as large as the crystal's primitive cell and folds its bands.", "Excitations within a partly filled d shell can absorb light far below this gap.", "The remaining notes are on the crystal's structure and ground state.", "r²SCAN can choose the wrong magnetic order, or give one to a crystal that really has none."], "caution": "The crystal's structure or ground state is in some doubt; see the notes after the results.", "values": {"band_gap_eV": 4.4, "gap_type": "indirect", "least_direct_gap_eV": 4.43, "sizes_of_the_largest_moments_within_atomic_spheres_μB": {"Cu": 0.79}}, "structure": {"cell": {"a": 6.279, "b": 6.08, "c": 7.113, "alpha": 75.96, "beta": 69.68, "gamma": 80.83}, "sites": [["Cu", "2i", 0.0939, 0.1617, 0.2763], ["Zn", "2i", 0.285, 0.4403, 0.6985], ["P", "2i", 0.2105, 0.6582, 0.2645], ["P", "2i", 0.3612, 0.8998, 0.826], ["O", "2i", 0.0663, 0.4889, 0.2446], ["O", "2i", 0.0514, 0.8472, 0.3549], ["O", "2i", 0.215, 0.7648, 0.7656], ["O", "2i", 0.248, 0.1311, 0.8658], ["O", "2i", 0.3943, 0.1027, 0.3093], ["O", "2i", 0.3699, 0.5439, 0.3862], ["O", "2i", 0.3775, 0.7501, 0.0443]], "relaxed_in": "r²SCAN", "starting_structure": "a calculated one from the Materials Project"}, "ground_state": {"method": "r²SCAN", "program": "dft", "energy_above_hull_meV_per_atom": 10, "band_gap_eV": 1.88, "magnetic_order": "antiferromagnetic"}, "notes_on_the_results": {"notes": ["The remaining notes are on the crystal's structure and ground state.", "The crystal's relaxation moved far from the starting structure.", "The crystal lies 10 meV per atom above another structure of this formula, one from the Materials Project in space group P-1 too but with its atoms arranged differently."]}, "run_times": {"this_property": ["HSE06 single point with band energies (44 atoms, 18 k-points, bands at 7 k-points, spin-polarised): 3.0 min on 32 vCPUs (AMD EPYC)."]}}